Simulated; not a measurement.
{"formula": "Sc4Fe2Ga5", "space_group": "P2/m", "property": "Bader charges", "method": {"name": "r²SCAN, with Bader's analysis of the density", "program": "our DFT code", "known_error": "In our tests on over 100 crystals, our DFT code's and VASP's mean charges of an element differed by 0.01 e in the median, and by about 0.3 e at most, in perchlorates, where our DFT code's match a calculation with all the electrons."}, "notes": ["Sites are numbered by element in the order of the structure's list, and are given only where an element's atoms differ by 0.05 e or more.", "A Bader charge is not an oxidation state: in a salt it's usually smaller, and in an alloy it also counts how the atoms share the space.", "Our own script averages the atoms' charges, and gives any maximum of the density on a bond between two like atoms of a non-metal or metalloid to those atoms.", "Electrons between the atoms, as in an electride, count as an atom's unless the density has a maximum there.", "The remaining notes are on the crystal's structure and ground state.", "r²SCAN puts the magnetic metals Cr, Fe and Co too low in energy beside many of their compounds, so one that has been made can seem unstable, most of all where that element is among its competing phases.", "r²SCAN can give a metal moments that are too large, or that the real one lacks, and can choose the wrong order."], "structure": {"cell": {"a": 6.831, "b": 3.232, "c": 8.787, "beta": 95.11}, "sites": [["Sc", "2m", 0.244, 0, 0.5558], ["Sc", "2m", 0.3381, 0, 0.1326], ["Fe", "2n", 0.4423, 0.5, 0.3738], ["Ga", "1b", 0, 0.5, 0], ["Ga", "2n", 0.0663, 0.5, 0.3009], ["Ga", "2n", 0.3099, 0.5, 0.8379]], "relaxed_in": "r²SCAN", "starting_structure": "a guess, made by putting other elements into a structure that a learned potential had relaxed, and scaling its cell"}, "values": {"mean_charges_e": {"Sc": 1.44, "Fe": -0.94, "Ga": -0.77}, "charges_of_unlike_sites_e": {"Ga1": -0.58, "Ga2": -0.82, "Ga3": -0.83}, "mean_basin_volumes_Å3": {"Sc": 11.6, "Fe": 17.8, "Ga": 22.2}}, "ground_state": {"method": "r²SCAN", "program": "our DFT code", "energy_above_hull_meV_per_atom": 162, "magnetic_order": "antiferromagnetic"}, "run_times": {"this_property": ["Our DFT code, r²SCAN single point with Bader charges (22 atoms, 240 k-points, spin-polarised): 64 s on 16 vCPUs (AMD EPYC)."]}}